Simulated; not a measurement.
{"formula": "Cu6RhF12", "space_group": "R-3", "property": "relaxed structure and formation energy", "method": {"name": "r²SCAN+U (U = 3 eV on Cu)", "program": "dft", "known_error": "On oxides, oxysalts and halides of mono- and divalent Cu in our tests, each left out of the fit of its elements' energies, it missed measured formation enthalpies by 0.02 eV per atom on average. Its competing phases and elements may have used any of our builds. Put on one zero, their energies agreed within 0.13 meV per atom in nine of ten, but about one magnetic run in fifty ended in another state."}, "notes": ["A learned potential took the relaxation's first steps, and DFT finished it. No distortion of lower symmetry was looked for, except any that an order of spins or orbitals brings, so the crystal may be unstable against one.", "The hull is built from a list of measured and predicted phases of these elements, in the same method. Most of those were relaxed by a learned potential and then loosely by DFT, which in a few left the potential's cell as it was.", "The energies of the metals with a U, and of O₂, F₂ and Cl₂, each have a shift that is fitted to measured formation enthalpies.", "The states at the Fermi level are averaged over about 0.1 eV.", "A label such as F1 counts that element's sites, in the structure's order.", "The formation energy is relative to Cu's fitted energy, fcc Rh and F₂'s fitted energy.", "Our list of phases has no other structure of this formula, so none was compared.", "r²SCAN+U can choose the wrong magnetic order, or give one to a crystal that really has none."], "caution": "Some of these results are doubtful; see the notes after them.", "values": {"formation_energy_eV_per_atom": -1.642, "energy_above_hull_meV_per_atom": 138, "band_gap_eV": 0.0, "states_at_fermi_level_per_eV_per_atom": 0.43, "unenhanced_sommerfeld_coefficient_mJ_per_K2_per_mol_of_atoms": 1.01, "density_g_per_cm3": 5.31, "volume_Å3_per_atom": 11.72, "magnetic_order": "ferromagnetic", "kind_of_order_is_decided_in_this_method": true, "net_moment_μB_per_formula_unit": 3.0, "dimensions_of_bonding": 3, "is_polar": false, "nearest_neighbours_Å": {"Cu–F": 1.96, "Rh–F": 1.99}, "neighbours": {"Cu": "6 F (5 at 1.96 to 2.16 and 1 at 2.55 Å) [1 more F at 2.81 Å]", "Rh": "6 F at 1.99 Å [RhF₆ octahedron]", "F1": "1 Rh at 1.99 Å and 2 Cu at 2.11 and 2.16 Å", "F2": "4 Cu (3 at 1.96 to 2.15 and 1 at 2.55 Å)"}, "shortest_distances_of_other_pairs_Å": {"Cu–Cu": 3.09, "Cu–Rh": 3.43}, "lowest_mixture_of_other_formulas": [{"formula": "CuF2", "space_group": "P2_1/c", "share_of_atoms": 0.947, "formation_energy_eV_per_atom": -1.878, "structure_is_from": "the Materials Project"}, {"formula": "Rh", "share_of_atoms": 0.053}], "energy_above_that_mixture_meV_per_atom": 138}, "structure": {"cell": {"a": 9.166, "c": 9.184}, "sites": [["Cu", "18f", 0.027, 0.2499, 0.6536], ["Rh", "3a", 0, 0, 0], ["F", "18f", -0.0011, 0.8183, 0.1187], ["F", "18f", 0.0098, 0.2069, 0.3782]], "relaxed_in": "r²SCAN+U (U = 3 eV on Cu)", "before_relaxation": {"source": "a calculated one from the Alexandria database", "space_group": "R-3", "cell": {"a": 9.241, "c": 9.562}, "sites": [["Cu", "18f", 0.0276, 0.2508, 0.6594], ["Rh", "3a", 0, 0, 0], ["F", "18f", 0.0087, 0.8204, 0.116], ["F", "18f", 0.0106, 0.2034, 0.3693]]}}, "notes_on_the_results": {"notes": ["Through its 6 F, Cu shares edges with 5 Cu, and corners with 4 Cu (Cu–F–Cu 121 to 133°) and 2 Rh. Through its 6 F, Rh shares corners with 12 Cu.", "Occupations of the d shells' natural orbitals, out of 1 for each spin, with U = 3 eV on Cu: Cu, majority 1.00 × 4, 0.99 and minority 1.00 × 2, 0.99 × 2, 0.58.", "The electrons with a U may settle in several states, and this is the lowest that a search found in this cell.", "The crystal comes out as a metal with its U, which suits insulators: a U favours moments, and an order of charges or orbitals that would open a gap can be missed."]}, "run_times": {"relaxation_and_ground_state": ["The learned potential PET-MAD, first guess at the structure, which DFT may not use (19 atoms): 11 s on 4 vCPUs (Intel Xeon).", "r²SCAN+U single point, 5 runs (19 atoms): from 10 s (3×3×3 k-mesh, spin-polarised, light settings) to 19 s (54 k-points, spin-polarised) on 4 vCPUs (AMD EPYC), summing to 70 s.", "r²SCAN+U single point, 17 runs (spin-polarised): from 12 s (19 atoms, 128 k-points, light settings) to 12 min (76 atoms, 128 k-points) on 16 vCPUs, summing to 20 min.", "r²SCAN+U search for the lowest filling of the orbitals, 2 runs (19 atoms, 3×3×3 k-mesh, spin-polarised, light settings): 21 s to 2.1 min each on 4 vCPUs (AMD EPYC).", "r²SCAN+U relaxation, 3 runs (spin-polarised): from 27 s (19 atoms, 160 k-points, 7 steps) to 8.5 min (76 atoms, 48 k-points, 7 steps) on 16 vCPUs (AMD EPYC), summing to 11 min.", "r²SCAN+U single point with band energies, 2 runs (19 atoms, 8×8×8 k-mesh, spin-polarised): 26 s (bands at 178 k-points) and 28 s (bands at 22 k-points) on 16 vCPUs (AMD EPYC).", "Together these used 8.6 vCPU-hours."]}}